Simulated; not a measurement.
{"series": "Films of melt-quenched MoO2 between two crystals of Mo(110)", "what_changes": "the film's thickness", "about": "These values are gathered from the members' own records, and the series may have further members that aren't given here. A pair of members is compared in the methods that have both. The methods disagree on it if two put it in opposite orders, each by more than any stated margin, and it's otherwise too close to tell if one is within that margin. Signs are counted likewise. A percentage is null where the mean size is within the margin. Agreement between methods doesn't show that they're right.", "quantities": [{"quantity": "the specific resistance at 300 K, in fΩ m²", "methods_and_checks": ["Landauer transmission at zero bias between perfect leads, by plane-wave DFT, with every method on one structure. The value is 1/G − (1/G₁ + 1/G₂)/2, where G₁ and G₂ are the ballistic conductances of the two leads alone. Each quenched film is another random sample. In our first ten, a film's three samples spanned a median 19% in resistance, and 5% (but up to 42%) in rigid work. So a difference of that size between members may be chance, however well the methods agree on it. This method missed its lab check. On sharp joins of 27 pairs of elemental metals, the main method differed from the resistances measured in cold, mostly sputtered multilayers by a factor of 1.8 on average, with 16 too high, and several off by over threefold. A magnet counted by a quarter of the sum of its two spins' resistances. Without the 4 pairs that mix most in those samples the mean factor was 1.6. Where two pairs' measurements differ by over 75%, it ordered them rightly 83% of the time. Through a layer of h-BN it was many orders of magnitude under the one measurement, whose transferred sheet may not have been in clean contact. We found no usable measurement for a conducting liner, a residue or a compound's join."], "members": [{"member": "about 4 Å of melt-quenched MoO2", "note": "With only 9 heavy atoms, the film is too small to be called ordered or disordered. Of its 18 O atoms, the lower lead bonds to 6 and the upper to 12. So its formula is only what was put in, and its own metal has less O to itself than in bulk MoO2. Other samples, in r²SCAN: 3.52 (0.03 J/m² higher, and with moments of up to 0.7 μB) and 3.38 (0.17 J/m² higher).", "r²SCAN": 3.69, "PBEsol": 3.24, "LAK": 4.14}, {"member": "about 7 Å of melt-quenched MoO2", "note": "The film is disordered, apart from any layering: in its most ordered slice of 16 heavy atoms, the strongest Bragg peak off the normal has 0.62 of a lattice's amplitude, against 0.62 for random places. Of its 32 O atoms, the lower lead bonds to 6 and the upper to 8. So its formula is only what was put in, and its own metal has less O to itself than in bulk MoO2. r²SCAN's resistance is with spin, and with moments of up to 1.7 μB at or near the film. Without spin the same structure has 6.27 fΩ m² (22% less). PBEsol and LDA kept moments too, so the value without spin needn't be the truer one. In PBEsol and LDA: some or all of the moments that the run started with faded. The largest moment between the leads is 1.7 μB in r²SCAN, 1.1 μB in PBEsol and 0.4 μB in LDA. Other samples, in r²SCAN: 9.39 (0.07 J/m² higher) and 8.72 (0.43 J/m² higher).", "r²SCAN": 8.08, "PBEsol": 6.15, "LDA": 5.48}, {"member": "about 10 Å of melt-quenched MoO2", "note": "The film is disordered, apart from any layering: in its most ordered slice of 16 heavy atoms, the strongest Bragg peak off the normal has 0.69 of a lattice's amplitude, against 0.67 for random places. Of its 44 O atoms, the lower lead bonds to 8 and the upper to 8. So its formula is only what was put in, and its own metal has less O to itself than in bulk MoO2. r²SCAN's resistance is with spin, and with moments of up to 1.1 μB at or near the film. Without spin the same structure has 7.79 fΩ m² (49% less). PBEsol kept moments too, so the value without spin needn't be the truer one. In PBEsol and LDA: some or all of the moments that the run started with faded. The largest moment between the leads is 1.1 μB in r²SCAN, 0.5 μB in PBEsol and 0.0 μB in LDA. Other samples, in r²SCAN: 14.5 (0.19 J/m² higher) and 23.5 (0.36 J/m² higher).", "r²SCAN": 15.3, "PBEsol": 7.55, "LDA": 6.24}, {"member": "about 14 Å of melt-quenched MoO2", "note": "The film is disordered, apart from any layering: in its most ordered slice of 16 heavy atoms, the strongest Bragg peak off the normal has 0.75 of a lattice's amplitude, against 0.71 for random places. Of its 62 O atoms, the lower lead bonds to 11 and the upper to 8. r²SCAN's resistance is with spin, and with moments of up to 2.1 μB at or near the film. Without spin the same structure has 12.1 fΩ m² (79% less). PBEsol and LDA kept moments too, so the value without spin needn't be the truer one. In PBEsol and LDA: some or all of the moments that the run started with faded. The largest moment between the leads is 2.1 μB in r²SCAN, 1.8 μB in PBEsol and 1.5 μB in LDA. Other samples, in r²SCAN: 36.7 (0.25 J/m² higher) and 60 (0.34 J/m² higher).", "r²SCAN": 57.0, "PBEsol": 12.9, "LDA": 12.2}], "agreement": {"margin": 0.02, "all methods": {"on_each_member's_sign": {"agree": 4, "disagree": 0}, "on_each_pair's_order": {"agree": 6, "disagree": 0}}, "PBEsol against r²SCAN": {"on_each_member's_sign": {"agree": 4, "disagree": 0}, "on_each_pair's_order": {"agree": 6, "disagree": 0}, "mean_difference": -13.6, "mean_absolute_difference_as_percent_of_the_mean_size": 64.5, "mean_absolute_difference_in_changes_between_members_as_percent_of_their_mean_size": 81.8}, "LDA against r²SCAN": {"on_each_member's_sign": {"agree": 3, "disagree": 0}, "on_each_pair's_order": {"agree": 3, "disagree": 0}, "mean_difference": -18.8, "mean_absolute_difference_as_percent_of_the_mean_size": 70.2, "mean_absolute_difference_in_changes_between_members_as_percent_of_their_mean_size": 86.3}}}, {"quantity": "the least rigid work of separation that was found, in J/m²", "methods_and_checks": ["Plane-wave DFT, at 0 K, with the other methods as single points. Each quenched film is another random sample. In our first ten, a film's three samples spanned a median 19% in resistance, and 5% (but up to 42%) in rigid work. So a difference of that size between members may be chance, however well the methods agree on it. The stack is parted at the weakest rigid cut that was found, which may run through the film, along one of its faces or just inside a lead. The rigid work of separation leaves each half's atoms as they were. Works of adhesion missed our lab check, on 12 similar pairs, nearly all with Cu. Clean cells at 0 K differed from the measurements, most of which were made hot, by 99% of their size on average (10 too high)."], "members": [{"member": "about 4 Å of melt-quenched MoO2", "note": "With only 9 heavy atoms, the film is too small to be called ordered or disordered. Of its 18 O atoms, the lower lead bonds to 6 and the upper to 12. So its formula is only what was put in, and its own metal has less O to itself than in bulk MoO2. The cut leaves 11 O + 9 Mo of the film below it and 7 O above. Other samples, in r²SCAN: 2.60 and 2.49.", "r²SCAN": 2.62, "PBEsol": 2.5, "RPBE": 1.55}, {"member": "about 7 Å of melt-quenched MoO2", "note": "The film is disordered, apart from any layering: in its most ordered slice of 16 heavy atoms, the strongest Bragg peak off the normal has 0.62 of a lattice's amplitude, against 0.62 for random places. Of its 32 O atoms, the lower lead bonds to 6 and the upper to 8. So its formula is only what was put in, and its own metal has less O to itself than in bulk MoO2. The cut leaves 14 O + 8 Mo of the film below it and 18 O + 8 Mo above. Other samples, in r²SCAN: 2.89 and 3.22.", "r²SCAN": 2.06, "PBEsol": 2.08, "RPBE": 1.44}, {"member": "about 10 Å of melt-quenched MoO2", "note": "The film is disordered, apart from any layering: in its most ordered slice of 16 heavy atoms, the strongest Bragg peak off the normal has 0.69 of a lattice's amplitude, against 0.67 for random places. Of its 44 O atoms, the lower lead bonds to 8 and the upper to 8. So its formula is only what was put in, and its own metal has less O to itself than in bulk MoO2. The cut leaves 26 O + 14 Mo of the film below it and 18 O + 8 Mo above. Other samples, in r²SCAN: 2.80 and 2.79.", "r²SCAN": 2.99, "PBEsol": 2.84, "RPBE": 2.09}, {"member": "about 14 Å of melt-quenched MoO2", "note": "The film is disordered, apart from any layering: in its most ordered slice of 16 heavy atoms, the strongest Bragg peak off the normal has 0.75 of a lattice's amplitude, against 0.71 for random places. Of its 62 O atoms, the lower lead bonds to 11 and the upper to 8. The cut leaves 10 O of the film below it and 52 O + 31 Mo above. Other samples, in r²SCAN: 2.06 and 2.78.", "r²SCAN": 2.73, "PBEsol": 2.61, "RPBE": 1.86}], "agreement": {"margin": 0.05, "all methods": {"on_each_member's_sign": {"agree": 4, "disagree": 0}, "on_each_pair's_order": {"agree": 6, "disagree": 0}}, "PBEsol against r²SCAN": {"on_each_member's_sign": {"agree": 4, "disagree": 0}, "on_each_pair's_order": {"agree": 6, "disagree": 0}, "mean_difference": -0.0925, "mean_absolute_difference_as_percent_of_the_mean_size": 3.9, "mean_absolute_difference_in_changes_between_members_as_percent_of_their_mean_size": 17.6}, "RPBE against r²SCAN": {"on_each_member's_sign": {"agree": 4, "disagree": 0}, "on_each_pair's_order": {"agree": 6, "disagree": 0}, "mean_difference": -0.865, "mean_absolute_difference_as_percent_of_the_mean_size": 33.3, "mean_absolute_difference_in_changes_between_members_as_percent_of_their_mean_size": 47.6}}}]}